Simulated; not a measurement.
{"formula": "LaZr2Pt2", "space_group": "I4/mmm", "property": "electric field gradients and quadrupole couplings", "method": {"name": "r²SCAN", "program": "dft", "known_error": "These runs use's own PAW data, which differ from the ground state's."}, "notes": ["The gradients are for atoms at rest. Vzz is the tensor's principal value of largest size. A coupling is the size of eQVzz/h, for the isotope's tabulated quadrupole moment Q (Stone, IAEA, INDC(NDS)-0833, 2021).", "Spin–orbit coupling is left out, which can move the gradients at and beside Pt. In our tests it moved some heavy elements' by next to nothing, and Bi's in Bi₂Se₃ by over half.", "We haven't compared a gradient at Pt with measurement, so the known error doesn't cover it."], "caution": "Some of these results are doubtful; see the notes after them.", "structure": {"cell": {"a": 4.662, "c": 10.839}, "sites": [["La", "2a", 0, 0, 0], ["Zr", "4d", 0, 0.5, 0.25], ["Pt", "4e", 0, 0, 0.3759]], "relaxed_in": "r²SCAN", "starting_structure": "a calculated one from the Open Quantum Materials Database"}, "values": {"sites": {"La": {"Vzz_1e21_V_per_m2": 8.33, "asymmetry": 0.0, "isotope": "139La", "quadrupole_coupling_size_MHz": 41.5, "highest_NQR_line_MHz": 8.89}, "Zr": {"Vzz_1e21_V_per_m2": 7.48, "asymmetry": 0.0, "isotope": "91Zr", "quadrupole_coupling_size_MHz": 31.8, "highest_NQR_line_MHz": 9.55}, "Pt": {"Vzz_1e21_V_per_m2": -17.0, "asymmetry": 0.0, "Vzz_axis": "along c (towards a neighbouring Pt)"}}}, "ground_state": {"method": "r²SCAN", "program": "dft", "energy_above_hull_meV_per_atom": 58, "magnetic_order": "none"}, "notes_on_the_results": {"notes": ["By Löwdin's projections in the DFT code, Pt's d orbitals hold 8.83 electrons, and dxy + dx²−y² − (dxz + dyz)/2 − dz² is −0.01, with z along the axis of Vzz. These counts move charge from anions to cations, so they compare only between sites with like neighbours, and to about 0.03 electron. A positive imbalance makes Vzz more positive, but uneven p orbitals, which aren't counted, often outweigh it.", "The gradient at Pt is what is left of large parts that cancel.", "At La and Zr, a coarser mesh of k-points may change the gradient by up to a quarter, or by 0.04 × 10²¹ V/m² where it is small."]}, "run_times": {"this_property": ["r²SCAN single point with electric field gradients (5 atoms, 3,888 k-points): 81 s on 4 vCPUs (Intel Xeon).", "r²SCAN single point with electric field gradients on a coarser k-mesh as a check (5 atoms, 1,600 k-points): 33 s on 4 vCPUs (Intel Xeon).", "r²SCAN single point (5 atoms, 864 k-points): 16 s on 4 vCPUs (AMD EPYC).", "Together these used 8.7 vCPU-minutes."]}}